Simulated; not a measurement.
{"material": "Li2Pd", "structure_type": "space group P6/mmm", "space_group": "P6/mmm (191)", "method": "Plane-wave PAW DFT, on a perfect, fully ordered crystal. r²SCAN, PBEsol and RPBE each relaxed it at 0 K within its space group, and searched its primitive cell for a lower electronic or magnetic state. Each keeps its own lattice. The main method is r²SCAN, whose lattice and moments any further method takes, with no such search. Spin–orbit coupling is left out unless it's named. The linearised Boltzmann equation was solved with harmonic phonons and their couplings from density-functional perturbation theory. It leaves out thermal expansion, anharmonicity, defects, and scattering by other electrons or by spins. A mean resistivity is that of the mean conductivity. A mean free path is the Fermi surface's ρλ over the resistivity, unless it's weighted by the current.", "lab_check": "This method missed its lab check. At room temperature the main method differed from the measured phonon-limited resistivities of 10 compounds by a factor of 1.6 on average (7 too low). Studies of one compound can differ by 70%. It differed from 16 less certain values, most of which include defects' resistance, by a factor of 1.9 on average (15 too low).", "conventional_cell_by_method": {"r²SCAN": {"a_A": 4.2259, "c_A": 2.6814}, "PBEsol": {"a_A": 4.1987, "c_A": 2.6661}, "RPBE": {"a_A": 4.3122, "c_A": 2.7453}}, "primitive_cell_in_r²SCAN": {"vectors_A": [[4.2259, 0.0, 0.0], [-2.1129, 3.6597, 0.0], [0.0, 0.0, 2.6814]], "fractional_sites": [["Li", 0.3333, 0.6667, 0.0], ["Li", 0.6667, 0.3333, 0.0], ["Pd", 0.0, 0.0, 0.5]]}, "doubts": ["Some of these results are doubtful; see the notes after them."], "no_result_at_295_K": {"r²SCAN": "Its harmonic phonons have imaginary modes, of up to 14i meV, beside which the resistivity has no converged value. With any such modes left out, the bulk's mean came to 5.26 µΩ cm at 295 K, which may be far off.", "PBEsol": "Its harmonic phonons have imaginary modes, of up to 12i meV, beside which the resistivity has no converged value. With any such modes left out, the bulk's mean came to 4.96 µΩ cm at 295 K, which may be far off.", "RPBE": "Its harmonic phonons have imaginary modes, of up to 14i meV, beside which the resistivity has no converged value. With any such modes left out, the bulk's mean came to 5.13 µΩ cm at 295 K, which may be far off.", "r²SCAN with spin–orbit coupling": "Its harmonic phonons have imaginary modes, of up to 14i meV, beside which the resistivity has no converged value. With any such modes left out, the bulk's mean came to 5.31 µΩ cm at 295 K, which may be far off."}, "no_result_at_373_K": {"r²SCAN": "Its harmonic phonons have imaginary modes, of up to 14i meV, beside which the resistivity has no converged value. With any such modes left out, the bulk's mean came to 6.86 µΩ cm at 373 K, which may be far off.", "PBEsol": "Its harmonic phonons have imaginary modes, of up to 12i meV, beside which the resistivity has no converged value. With any such modes left out, the bulk's mean came to 6.48 µΩ cm at 373 K, which may be far off.", "RPBE": "Its harmonic phonons have imaginary modes, of up to 14i meV, beside which the resistivity has no converged value. With any such modes left out, the bulk's mean came to 6.67 µΩ cm at 373 K, which may be far off.", "r²SCAN with spin–orbit coupling": "Its harmonic phonons have imaginary modes, of up to 14i meV, beside which the resistivity has no converged value. With any such modes left out, the bulk's mean came to 6.92 µΩ cm at 373 K, which may be far off."}, "no_result_at_673_K": {"r²SCAN": "Its harmonic phonons have imaginary modes, of up to 14i meV, beside which the resistivity has no converged value. With any such modes left out, the bulk's mean came to 12.8 µΩ cm at 673 K, which may be far off.", "PBEsol": "Its harmonic phonons have imaginary modes, of up to 12i meV, beside which the resistivity has no converged value. With any such modes left out, the bulk's mean came to 12.1 µΩ cm at 673 K, which may be far off.", "RPBE": "Its harmonic phonons have imaginary modes, of up to 14i meV, beside which the resistivity has no converged value. With any such modes left out, the bulk's mean came to 12.4 µΩ cm at 673 K, which may be far off.", "r²SCAN with spin–orbit coupling": "Its harmonic phonons have imaginary modes, of up to 14i meV, beside which the resistivity has no converged value. With any such modes left out, the bulk's mean came to 12.9 µΩ cm at 673 K, which may be far off."}, "notes_on_the_results": {"doubts": ["In r²SCAN, PBEsol, RPBE and r²SCAN with spin–orbit coupling the program warned that its phonons hadn't converged with their meshes.", "Its lattice has imaginary harmonic phonons at 295 K in r²SCAN, PBEsol, RPBE and r²SCAN with spin–orbit coupling, of up to 14i meV. Whether the real crystal keeps this structure wasn't calculated."]}, "run_times": ["r²SCAN relaxation of the crystal, with a search for lower electronic states, in the DFT code (3 atoms): 25 s on 32 vCPUs (Intel Xeon).", "PBEsol relaxation of the crystal, with a search for lower electronic states, in the DFT code (3 atoms): 28 s on 32 vCPUs (AMD EPYC 9755).", "RPBE relaxation of the crystal, with a search for lower electronic states, in the DFT code (3 atoms): 16 s on 32 vCPUs (AMD EPYC).", "r²SCAN phonons and phonon-limited resistivity, in the DFT code, 3 runs (3 atoms): 144 to 1,908 s each on 32 vCPUs (AMD EPYC, Intel Xeon).", "PBEsol phonons and phonon-limited resistivity, in the DFT code, 2 runs (3 atoms): 91 to 180 s each on 32 vCPUs (AMD EPYC, Intel Xeon).", "RPBE phonons and phonon-limited resistivity, in the DFT code, 2 runs (3 atoms): 120 to 129 s each on 32 vCPUs (AMD EPYC).", "r²SCAN with spin–orbit coupling phonons and phonon-limited resistivity, in the DFT code, 2 runs (3 atoms): 389 to 1,433 s each on 32 vCPUs (AMD EPYC, Intel Xeon)."]}